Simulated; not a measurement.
{"reaction": "AsH2(NMe2) → AsH2 + NMe2", "what": "Loss of NMe2 from (dimethylamino)arsine as a radical, in the gas", "ligands": {"NMe2": "dimethylamido"}, "about": "Each species is calculated as one uncharged molecule in vacuum, in its lowest form found, whatever its form in a real solid, liquid or vapour. Molecules are chosen to fill series, and some have never been made.", "series": ["Loss of NMe2 from MH2(NMe2) as a radical, in the gas", "Loss of X from AsH2X as a radical, in the gas", "Loss of NMe2 from As(NMe2)Z2 as a radical, in the gas"], "method": {"program": "The DFT code, in Gaussian basis sets, with all electrons and scalar relativity (X2C).", "structures": "Shapes, conformers and spins were searched with the learned potential OrbMol-v2. The lowest few of each spin were then relaxed in PBE0-D3(BJ), which also gave the harmonic vibrations. That used x2c-TZVPPall on C and H, and the energies' basis on other atoms.", "energies": "Single points on those structures, each with a search for lower electronic states, in x2c-TZVPPall (quadruple zeta from K on) with added diffuse functions, and with no counterpoise correction. Open shells are unrestricted, and so is a singlet where that lowers it. Each species has the spin that is lowest in ωB97M-V, which is the main method. ωB97M(2) is a double hybrid.", "CCSD(T)": "On restricted Hartree–Fock orbitals, in x2c-TZVPPall, plus MP2's change on going to x2c-QZVPPall with added diffuse functions. Hf to Hg instead have cc-pwCVTZ-PP and cc-pwCVQZ-PP, with core potentials. The valence is correlated, with any shells just under it, and the rest is frozen. It isn't extrapolated to a complete basis.", "thermal_terms": "An ideal gas at 1 bar, of rigid rotors with PBE0-D3(BJ)'s unscaled harmonic vibrations. The entropy of modes under about 100 cm⁻¹ is damped by Grimme's formula. Only one conformer counts, so entropies and free energies of floppy molecules are rough. All the methods share these terms, and the spin–orbit shift.", "charges_and_bond_orders": "Intrinsic charges and spin populations come from the DFT code's own form of intrinsic atomic orbitals, and bond orders are Wiberg–Mayer indices in similar orbitals.", "spin_orbit_coupling": "Only degenerate radicals' first-order lowering is counted, from their PBE0 orbitals, or for a free atom from the DFT code's built-in PBE atom."}, "check_against_measurements": "This reaction counts as unchecked, as the check had too few cases like it. On 36 measured main-group bond enthalpies (nearly all to H, halogens or alkyls, and none of them to Ga or In), ωB97M-V is off by a mean of 10 kJ/mol (3.1%), and passes the marks that were set beforehand.", "check_of_the_search": "Of 139 random reactions that were searched again, with 2.5 times the effort and other random starts, 0 of 263 species and 2 of 32 saddles came out over 4 kJ/mol lower. The largest fall in a barrier was 41 kJ/mol (13%). The reaction enthalpies moved by a mean of 0.1 kJ/mol (0.04%). That leaves out 1 whose repeat hadn't ended.", "products_less_reactants": {"enthalpy_at_298_K_kJ_per_mol": {"ωB97M-V": 221.9, "PBE0-D3(BJ)": 215.6, "r²SCAN-D4": 200.7, "ωB97M(2)": 234.6, "CCSD(T)": 228.1}, "agreement": "The 5 values agree on its sign. They span 34 kJ/mol, or 15% of ωB97M-V's.", "its_parts_kJ_per_mol": {"ωB97M-V electronic energy": 237.7, "spin–orbit shift": 0.0, "PBE0-D3(BJ) zero-point energy": -21.9, "heating to 298 K": 6.1}, "PBE0-D3(BJ)_entropy_at_298_K_J_per_mol_K": 172, "ωB97M-V_Gibbs_energy_at_1_bar_kJ_per_mol": {"298 K": 171, "500 K": 136, "700 K": 103}, "D3(BJ)_dispersion's_part_of_PBE0's_value_kJ_per_mol": 10.0}, "the_broken_bond_in_PBE0-D3(BJ)": {"ligand": "NMe2", "distances_Å": {"As–N": 1.851}, "bond_order": 0.93, "relaxed_force_constant_N_per_m": 291, "ligand's_intrinsic_charge_e": -0.26, "ligand's_Bader_charge_e": -0.46, "electronic_energy_to_part_the_unrelaxed_fragments_kJ_per_mol": 233, "their_relaxation_afterwards_kJ_per_mol": {"the rest": 0, "the ligand": -2}}, "ceilings_on_the_rate": {"method": "A rough ceiling, as no path was searched: the equilibrium constant, times the rate at which the two products would rejoin if every collision of hard spheres 5 Å across did so, and at most kT/h. A barrier to rejoining, a change of spin or the need to line up makes the real rate lower, perhaps by powers of ten. It's the forward rate alone, in the high-pressure limit, so a small molecule at a reactor's pressure can be far slower, and a surface far faster. The rates aren't checked against measurements, and an error of 10 kJ/mol changes one 8-fold at 300 °C. The methods share their entropies, whose error can be tenfold too, and isn't in the spread.", "200 °C": {"log10_of_the_rate_per_s": {"ωB97M-V": -5.7, "PBE0-D3(BJ)": -5.0, "r²SCAN-D4": -3.4, "ωB97M(2)": -7.1, "CCSD(T)": -6.4}, "spread_across_methods_in_powers_of_ten": 3.7, "in_ωB97M-V": {"set_by": "the products' parting", "ΔH_kJ_per_mol": 222, "log10_of_the_prefactor_of_exp(−ΔH/RT)_per_s": 18.8}}, "300 °C": {"log10_of_the_rate_per_s": {"ωB97M-V": -1.5, "PBE0-D3(BJ)": -0.9, "r²SCAN-D4": 0.4, "ωB97M(2)": -2.7, "CCSD(T)": -2.1}, "spread_across_methods_in_powers_of_ten": 3.1, "in_ωB97M-V": {"set_by": "the products' parting", "ΔH_kJ_per_mol": 221, "log10_of_the_prefactor_of_exp(−ΔH/RT)_per_s": 18.7}}, "400 °C": {"log10_of_the_rate_per_s": {"ωB97M-V": 1.4, "PBE0-D3(BJ)": 1.9, "r²SCAN-D4": 3.1, "ωB97M(2)": 0.4, "CCSD(T)": 1.0}, "spread_across_methods_in_powers_of_ten": 2.6, "in_ωB97M-V": {"set_by": "the products' parting", "ΔH_kJ_per_mol": 220, "log10_of_the_prefactor_of_exp(−ΔH/RT)_per_s": 18.5}}}, "species": [{"species": "AsH2(NMe2)", "name": "(dimethylamino)arsine", "formula": "C2H8AsN", "spin": "singlet", "starts_relaxed": {"by the learned potential": 24, "by DFT, until clearly higher": 1}, "in_PBE0-D3(BJ)": {"bonds_to_the_centre": [{"ligand": "H", "count": 1, "distances_Å": {"As–H": 1.521}, "bond_order": 0.97, "relaxed_force_constant_N_per_m": 279, "ligand's_intrinsic_charge_e": -0.03}, {"ligand": "H", "count": 1, "distances_Å": {"As–H": 1.542}, "bond_order": 0.93, "relaxed_force_constant_N_per_m": 247, "ligand's_intrinsic_charge_e": -0.07}, {"ligand": "NMe2", "count": 1, "distances_Å": {"As–N": 1.851}, "bond_order": 0.93, "relaxed_force_constant_N_per_m": 291, "ligand's_intrinsic_charge_e": -0.26}], "angles_degrees": {"H–As–H": [91], "H–As–N": [95, 99]}, "centre's_charge_e": {"intrinsic": 0.36, "Bader": 1.05}, "dipole_moment_D": 0.8, "highest_filled_level_eV": -6.51, "orbital_gap_eV": 6.18, "zero_point_energy_kJ_per_mol": 256.9, "entropy_at_298_K_J_per_mol_K": 332, "strongest_harmonic_infrared_bands_[cm⁻¹,km/mol]": [[993, 76], [2066, 166], [2185, 111], [2955, 157], [3053, 80]], "atoms_Å": "As 0.000 0.000 0.000; H 1.110 0.921 0.482; H -0.940 0.505 1.113; C -1.650 0.568 -2.129; N -0.545 1.117 -1.372; C -0.754 2.504 -1.031; H -2.614 0.625 -1.599; H -1.758 1.120 -3.068; H -1.457 -0.477 -2.376; H -0.938 3.082 -1.943; H -1.614 2.655 -0.356; H 0.132 2.911 -0.544"}}, {"species": "AsH2", "name": "arsenic dihydride", "formula": "H2As", "spin": "doublet", "⟨S²⟩_in_ωB97M-V": 0.753, "starts_relaxed": {"by the learned potential": 8, "by DFT, until clearly higher": 3}, "in_PBE0-D3(BJ)": {"bonds_to_the_centre": [{"ligand": "H", "count": 2, "distances_Å": {"As–H": 1.523}, "bond_order": 1.0, "relaxed_force_constant_N_per_m": 280, "ligand's_intrinsic_charge_e": -0.01}], "angles_degrees": {"H–As–H": [91]}, "centre's_charge_e": {"intrinsic": 0.02, "Bader": 0.55}, "centre's_intrinsic_spin_population": 1.05, "dipole_moment_D": 0.19, "highest_filled_level_eV": -6.86, "orbital_gap_eV": 3.76, "zero_point_energy_kJ_per_mol": 32.2, "entropy_at_298_K_J_per_mol_K": 225, "strongest_harmonic_infrared_bands_[cm⁻¹,km/mol]": [[1001, 18], [2181, 99], [2194, 110]], "atoms_Å": "As 0.000 0.000 0.000; H -0.343 -0.314 1.450; H 1.233 -0.890 0.081"}}, {"species": "NMe2", "name": "dimethylaminyl radical", "formula": "C2H6N", "smiles": "C[N]C", "spin": "doublet", "⟨S²⟩_in_ωB97M-V": 0.754}], "run_times": ["search over shapes, conformers and spins, with the learned potential OrbMol-v2, 3 runs (3 to 12 atoms): 10 to 55 s each on 4 vCPUs (AMD EPYC).", "PBE0-D3(BJ) relaxations and vibrations, in the DFT code, 3 runs (3 to 12 atoms): 16 to 100 s each on 4 vCPUs (AMD EPYC).", "single points in four functionals, with PBE0's charges and bond orders, in the DFT code, 3 runs (3 to 12 atoms): 12 to 68 s each on 4 vCPUs (AMD EPYC).", "CCSD(T) in a triple-zeta basis, and MP2 in a quadruple-zeta one, in the DFT code (12 atoms): 31 s on 16 vCPUs (AMD EPYC).", "CCSD(T) in a triple-zeta basis, and MP2 in a quadruple-zeta one, in the DFT code (3 atoms): 5 s on 4 vCPUs (AMD EPYC).", "CCSD(T) in a triple-zeta basis, and MP2 in a quadruple-zeta one, in the DFT code (9 atoms): 28 s on 8 vCPUs (AMD EPYC).", "PBE0-D3(BJ) single points of the two unrelaxed fragments, in the DFT code (3 atoms): 8 s on 4 vCPUs (AMD EPYC)."]}